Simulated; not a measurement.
{"molecule": "WSCl", "what": "The cross section and rate for the ionisation of chlorosulfidotungsten by electrons, with its polarisability, in the gas", "formula": "ClSW", "about": "Each species is calculated as one molecule in vacuum, in its lowest form found. Molecules are chosen to fill series, and some have never been made.", "series": ["The ions of WSClₙ, in the gas"], "method": {"structure": "The lowest form found of the neutral, a quartet, from starts that the learned potential OrbMol-v2 proposed. It was relaxed in ωB97X-D3(BJ), in PySCF.", "cross_section": "The binary-encounter-Bethe (BEB) model of Kim and Rudd (Phys. Rev. A 50, 3954), a formula with no fitted constant, on the binding and kinetic energies of Hartree–Fock orbitals from PySCF 2.15.1. Those are in def2-TZVP. The level with the largest share (72%) of the orbital that ωB97X-D3(BJ)'s ion lacks is moved to ωB97M-V's vertical ionisation energy, as is any that lies above that, and the others keep Hartree–Fock's energies, which are often too deep. The rates depend strongly on those levels, so they're rougher than the peak. It's the total over all the ions that a collision gives, but leaves out excitation followed by autoionisation. Orbitals of like energies are listed together. Atoms beyond Ne have that basis uncontracted, and SBKJC core potentials, after Huo and Kim (Chem. Phys. Lett. 319, 576). Ionisation from those cores is left out.", "on_G₀W₀'s_levels": "The same sum, on ωB97X-D3(BJ)'s orbitals in that basis, with their binding energies from PySCF's G₀W₀ (density-fitted, by analytic continuation), and with no level moved. Each estimates a band of the photoelectron spectrum, without spin–orbit coupling, though beyond about 20 eV a real band often breaks up into satellites. Levels that DFT puts deeper than 40 eV only keep DFT's energies, and are marked so. A level's make-up is Löwdin's, in the free atoms' orbitals. Each spin has levels of its own, which only roughly stand for the ion's multiplets.", "dipole_and_polarisability": "ωB97M-V without its VV10 term, in PySCF, with all electrons in x2c-TZVPPall and diffuse functions. The polarisability is the electronic part alone, from the dipole in small static fields."}, "checks_against_measurements": ["On 1 measured peak cross section of a transition metal's compound, BEB on Hartree–Fock's levels is off by 0.30 Å² (2.0%), but that is too few to judge. BEB on G₀W₀'s levels is off by 9.7%.", "The rates, and the cross sections away from the peak, aren't checked.", "On 23 measured first photoelectron bands of transition metals' compounds (mostly closed shells), G₀W₀ is off by a mean of 0.25 eV (2.6%) and at most 0.7 eV, which passes the limit of 5% that was set beforehand. Their deeper levels aren't checked.", "On 16 measured polarisabilities (of hydrides, halides, three metallocenes and OsO4), ωB97M-V is off by a mean of 0.31 Å³ (3.6%), which passes the limit of 6% that was set beforehand, as do its trends. It had no case like this one, so this counts as unchecked."], "doubts": ["Some of these results are doubtful; see the notes after them."], "vertical_ionisation_energy_eV": {"ωB97M-V": 8.97, "PBE0-D3(BJ)": 8.99, "r²SCAN-D4": 8.91, "B2GP-PLYP-D3(BJ)": 9.0, "CCSD(T)": 8.93}, "Hartree–Fock_orbitals_[binding_eV,kinetic_eV,electrons]": [[9.8, 23.5, 1, "moved to the ionisation energy"], [10.4, 29.1, 1], [10.9, 26.7, 1], [11.4, 20.2, 1], [11.6, 34.6, 1], [11.7, 40.2, 1], [11.8, 19.2, 1], [12.0, 24.6, 1], [12.0, 32.3, 1], [13.2, 22.6, 2], [13.6, 24.8, 2], [14.9, 25.5, 2], [23.7, 15.6, 1], [25.6, 14.7, 1], [29.4, 15.4, 2], [51.5, 51.3, 2], [53.3, 49.2, 1], [57.1, 49.0, 3], [93.1, 37.0, 1], [96.5, 36.1, 1]], "BEB_cross_section_Å²": {"10 eV": 0.106, "12 eV": 0.566, "15 eV": 2.34, "20 eV": 5.3, "30 eV": 8.77, "50 eV": 11.2, "70 eV": 11.4, "100 eV": 10.9, "200 eV": 8.35, "500 eV": 4.79, "1000 eV": 2.88}, "its_peak": {"eV": 66, "Å²": 11.4}, "BEB_rate_coefficient_for_Maxwellian_electrons_m³_per_s": {"kT = 2 eV": {"value": 3.8e-16, "with_the_methods'_highest_and_lowest_ionisation_energies": [3.7e-16, 3.8e-16]}, "kT = 3 eV": {"value": 3e-15, "with_the_methods'_highest_and_lowest_ionisation_energies": [3e-15, 3e-15]}, "kT = 5 eV": {"value": 1.9e-14, "with_the_methods'_highest_and_lowest_ionisation_energies": [1.9e-14, 1.9e-14]}, "kT = 10 eV": {"value": 9e-14, "with_the_methods'_highest_and_lowest_ionisation_energies": [9e-14, 9e-14]}}, "on_G₀W₀'s_levels": {"G₀W₀_levels_[binding_eV,kinetic_eV,electrons,make-up]": [[9.1, 28.8, 1, "41% W 5d, 26% W 6s"], [9.2, 40.9, 1, "81% W 5d"], [9.6, 36.5, 1, "74% W 5d"], [10.6, 20.9, 2, "76% S 3p"], [10.8, 25.6, 2, "52% S 3p, 34% W 5d"], [11.2, 26.4, 2, "59% S 3p, 22% Cl 3p"], [12.5, 23.4, 3, "80% Cl 3p"], [12.7, 24.8, 1, "70% Cl 3p, 22% W 5d"], [13.9, 25.8, 2, "68% Cl 3p"], [20.8, 14.8, 2, "83% S 3s"], [24.9, 15.5, 2, "90% Cl 3s"], [48.2, 50.9, 2, "100% W 5p", "DFT's"], [49.5, 49.3, 1, "97% W 5p", "DFT's"], [50.6, 49.6, 3, "99% W 5p", "DFT's"], [85.4, 37.2, 2, "98% W 5s", "DFT's"]], "BEB_cross_section_Å²": {"10 eV": 0.162, "12 eV": 1.07, "15 eV": 3.31, "20 eV": 6.57, "30 eV": 10.4, "50 eV": 12.9, "70 eV": 13.0, "100 eV": 12.3, "200 eV": 9.33, "500 eV": 5.31, "1000 eV": 3.18}, "its_peak": {"eV": 62, "Å²": 13.1}, "BEB_rate_coefficient_for_Maxwellian_electrons_m³_per_s": {"kT = 2 eV": 5.6e-16, "kT = 3 eV": 4.2e-15, "kT = 5 eV": 2.4e-14, "kT = 10 eV": 1.1e-13}, "agreement": "Its first level, at 9.09 eV, is 1% above ωB97M-V's vertical ionisation energy without its spin–orbit shift. Its peak is 14% above that on Hartree–Fock's levels, and its rate at kT = 3 eV is 38% above theirs."}, "in_ωB97M-V": {"dipole_moment_D": 1.39, "mean_polarisability_Å³": 11.9}, "atoms_in_ωB97X-D3(BJ)_Å": "W 0.000 0.000 0.000; S -0.892 0.644 1.791; Cl 1.043 -1.741 -1.048", "notes_on_the_results": {"doubts": ["In the reference determinant of CCSD(T), WSCl⁺ at the neutral's structure is a mixture of spins (⟨S²⟩ is 2.18, against 2.00 for a pure triplet), which makes CCSD(T) and B2GP-PLYP-D3(BJ) less sure."]}, "run_times": ["ωB97X-D3(BJ) relaxations of a neutral species, with its vibrations, and its single points in four functionals and with spin–orbit coupling, and its ions at that structure, its Hartree–Fock orbitals and its dipole in small fields, in PySCF (3 atoms): 798 s on 4 vCPUs (AMD EPYC).", "ωB97X-D3(BJ) single points of a neutral and its cation, with the neutral's Hartree–Fock orbitals and G0W0 levels, in PySCF (3 atoms): 42 s on 4 vCPUs (Intel Xeon)."]}